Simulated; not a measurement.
{"formula": "Cs3Ce2AcSe6", "space_group": "C2/m", "property": "relaxed structure and formation energy", "method": {"name": "r²SCAN+rVV10", "program": "dft", "known_error": "On compounds with a large volume per atom in our tests, it missed measured formation enthalpies by 0.06 eV per atom and volumes by 1.7% on average."}, "notes": ["A learned potential took the relaxation's first steps, and DFT finished it. No distortion of lower symmetry was looked for, except any that an order of spins or orbitals brings, so the crystal may be unstable against one.", "The values with spin–orbit coupling rest on a further run, with no atom moved and the spins started along c. All the others leave it out.", "The hull is built from a list of measured and predicted phases of these elements, in the same method. Most of those were relaxed by a learned potential and then loosely by DFT, which in a few left the potential's cell as it was.", "A label such as Cs1 counts that element's sites, in the structure's order.", "The formation energy is relative to bcc Cs, fcc Ce, fcc Ac and trigonal Se.", "Our list of phases has no other structure of this formula, so none was compared.", "r²SCAN leaves the 4f electron of trivalent Ce at the Fermi level, which can make an insulator a metal. A partly filled 4f shell has several states in r²SCAN, and a calculation can end in one that is up to 0.1 eV per atom above the lowest.", "Actinium has no stable isotope, so this crystal is radioactive.", "r²SCAN+rVV10 can choose the wrong magnetic order, or give one to a crystal that really has none.", "The moment on Ce is the spin alone, without the orbital moment, which opposes the spin and is usually larger."], "caution": "Some of these results are doubtful; see the notes after them.", "structure": {"cell": {"a": 7.744, "b": 13.411, "c": 8.717, "beta": 107.23}, "sites": [["Cs", "2a", 0, 0, 0], ["Cs", "4g", 0, 0.3352, 0], ["Ce", "4h", 0, 0.1668, 0.5], ["Ac", "2d", 0, 0.5, 0.5], ["Se", "4i", 0.221, 0, 0.6933], ["Se", "8j", 0.2365, 0.3283, 0.6942]], "relaxed_in": "r²SCAN+rVV10", "before_relaxation": {"source": "a calculated one from the Alexandria database", "space_group": "C2/m", "cell": {"a": 7.817, "b": 13.538, "c": 8.783, "beta": 107.27}, "sites": [["Cs", "2a", 0, 0, 0], ["Cs", "4g", 0, 0.3347, 0], ["Ce", "4h", 0, 0.1668, 0.5], ["Ac", "2d", 0, 0.5, 0.5], ["Se", "4i", 0.2199, 0, 0.6908], ["Se", "8j", 0.2357, 0.3282, 0.6914]]}}, "values": {"formation_energy_eV_per_atom": -2.047, "energy_above_hull_meV_per_atom": 3, "cohesive_energy_eV_per_atom": 4.64, "band_gap_eV": 1.03, "gap_is_direct": true, "least_direct_gap_eV": 1.03, "density_g_per_cm3": 5.3, "volume_Å3_per_atom": 36.03, "magnetic_order": "antiferromagnetic", "kind_of_order_is_decided_in_this_method": true, "net_moment_μB_per_formula_unit": 0.0, "formation_energy_with_spin_orbit_eV_per_atom": -2.045, "band_gap_with_spin_orbit_eV": 0.99, "dimensions_of_bonding": 3, "is_polar": false, "nearest_neighbours_Å": {"Ce–Se": 3.01, "Ac–Se": 3.11, "Cs–Se": 3.58}, "neighbours": {"Cs1": "6 Se (2 at 3.58 and 4 at 3.65 Å) [CsSe₆ octahedron, angles 75 to 105°]", "Cs2": "6 Se (2 at 3.59, 2 at 3.64 and 2 at 3.66 Å) [CsSe₆ octahedron, angles 75 to 105°]", "Ce": "6 Se at 3.01 Å [CeSe₆ octahedron, angles 84 to 94°]", "Ac": "6 Se at 3.11 Å [AcSe₆ octahedron, angles 84 to 96°]", "Se1": "2 Ce at 3.01 Å, 1 Ac at 3.11 Å and 3 Cs (1 at 3.58 and 2 at 3.64 Å)", "Se2": "2 Ce at 3.01 Å, 1 Ac at 3.11 Å and 3 Cs (1 at 3.59, 1 at 3.65 and 1 at 3.66 Å)"}, "lowest_mixture_of_other_formulas": [{"formula": "CsCeSe2", "space_group": "R-3m", "share_of_atoms": 0.667, "formation_energy_eV_per_atom": -2.023, "structure_is_by_analogy": true}, {"formula": "CsAcSe2", "space_group": "R-3m", "share_of_atoms": 0.333, "formation_energy_eV_per_atom": -2.103, "structure_is_from": "Alexandria"}], "energy_above_that_mixture_meV_per_atom": 3}, "notes_on_the_results": {"notes": ["The lowest orders that were compared lie within 1 meV per magnetic atom of each other, so in this method the crystal would order only below about 10 K, if at all, unless other pairs of spins couple more strongly.", "Through its 6 Se, Ce shares edges with 3 Ce and 3 Ac. Through its 6 Se, Ac shares edges with 6 Ce. That count leaves out Cs.", "The band gap is direct, at the zone-boundary point k = (0, 1, 0). The valence bands are as high at Γ, to within 0.01 eV. Here k is in the reciprocal axes of the conventional cell.", "Beside the open 4f shell of trivalent Ce, the gap in r²SCAN+rVV10 usually opens at the 4f levels, and one of this size was typically a third of HSE06's in our tests."]}, "run_times": {"relaxation_and_ground_state": ["The learned potential PET-MAD, first guess at the structure, which DFT may not use (12 atoms): 11 s on 4 vCPUs (Intel Xeon).", "r²SCAN+rVV10 single point, 2 runs (12 atoms): 57 s (3×3×3 k-mesh, spin-polarised) and 2.5 min (48 k-points, light settings) on 4 vCPUs.", "r²SCAN+rVV10 single point, 13 runs (spin-polarised): from 17 s (12 atoms, 48 k-points, light settings) to 86 s (12 atoms, 128 k-points) on 16 vCPUs, summing to 9.2 min.", "r²SCAN+rVV10 relaxation, 3 runs (12 atoms, spin-polarised): from 97 s (100 k-points, 2 steps) to 3.4 min (48 k-points, 9 steps) on 16 vCPUs (Intel Xeon), summing to 8.1 min.", "r²SCAN+rVV10 single point with band energies, 3 runs (12 atoms, spin-polarised): from 44 s (18 k-points, bands at 9 k-points) to 3.0 min (100 k-points, bands at 81 k-points) on 16 vCPUs (Intel Xeon), summing to 5.4 min.", "r²SCAN+rVV10+SOC single point with band energies (12 atoms, 18 k-points, bands at 9 k-points): 4.2 min on 16 vCPUs (Intel Xeon).", "Together these used 7.4 vCPU-hours."]}}